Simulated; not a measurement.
{"formula": "Cu2ZnGeSe4", "space_group": "I-42m", "property": "point defect", "of": {"defect": "Al on Zn's site"}, "method": {"name": "HSE06 supercell at one k-point, with the atoms relaxed from where r²SCAN left them after a search in PBEsol, and corrected for its size, with r²SCAN's changes of energy in a larger supercell of 128 atoms", "program": "VASP 6.6.1, with our DFT code for the band gap and the permittivities, and pydefect 0.10.1 for the correction", "known_error": "Twenty donors' levels were 0.13 eV from measured ones on average, but the eight deeper than 0.1 eV were 0.3 off and the worst 1.2; those tests had no larger supercell, no relaxation in the hybrid and no host whose gap r²SCAN closes."}, "notes": ["A shallow level's depth isn't the hybrid's own, since the model takes its mass and permittivity from the study in r²SCAN.", "The remaining notes are on the crystal's structure and ground state.", "Another structure of this formula, one from our own calculations in space group I-4, lies 5 meV per atom below the crystal.", "r²SCAN puts Cu's and Ag's filled d levels too high, so such a compound's gap is typically 0.6 to 1.1 eV too narrow, and can close."], "caution": "Some of these results are doubtful; see the notes after them.", "structure": {"cell": {"a": 5.58, "c": 11.187}, "sites": [["Cu", "4d", 0, 0.5, 0.25], ["Zn", "2a", 0, 0, 0], ["Ge", "2b", 0, 0, 0.5], ["Se", "8i", 0.2451, 0.2451, 0.3709]], "relaxed_in": "r²SCAN", "starting_structure": "a calculated one from the Materials Project"}, "values": {"host_band_gap_eV": 0.93, "stable_charges": [1, 0], "transition_levels": [{"charges": "+1/0", "above_valence_band_eV": 0.93, "below_conduction_band_eV": 0.0, "kind": "shallow donor"}]}, "ground_state": {"method": "r²SCAN", "program": "our DFT code", "energy_above_hull_meV_per_atom": 8, "magnetic_order": "none"}, "notes_on_the_results": {"notes": ["Charges from +1 to −1 were calculated, in a supercell of 48 atoms whose images lie 10.4 Å apart. There, at one mean-value k-point, away from Γ, VASP relaxed seven defect structures with PBEsol, and then, with r²SCAN, the best at each charge that the defect held. A relaxation stops, often at its first step in the second functional, once it is predicted to gain under 4 meV more in the first or 8 meV in the second, and that gain is counted. One that runs out of steps may have up to 50 meV left. The size correction (after Kumagai and Oba) uses a static permittivity of 12.8 to 13.3 by axis, from our DFT code's perturbation theory with r²SCAN. That functional gives this crystal a direct gap of only 0.09 eV, so the permittivity is a rough one, from a coarse k-mesh that avoids the points of high symmetry.", "VASP then relaxed the perfect cell and two of the defect's structures in HSE06, on the same lattice. The perfect cell's atoms moved by up to 0.04 Å, which gained 0.13 eV, and the defect's structures were given the same moves beforehand. The valence-band top is the perfect cell's highest level, moved by r²SCAN's step from its k-point to the true top. The gap of 0.93 eV is HSE06's by our DFT code on r²SCAN's structure, plus the 0.13 eV by which relaxing widened it at the cell's k-point.", "With r²SCAN, VASP also relaxed the states that are stable or nearly so in a larger supercell, of 128 atoms whose images lie 15.8 Å apart, and corrected them likewise. That changed their energies by 0.00 eV at +1. HSE06 wasn't run in that cell, and its energies at those charges are given the same changes.", "As the Fermi level rises through the gap, the defect's charge goes from +1 to 0. (+1/0) is shallow: no deeper state of its electron was found, and a hydrogen-like model with a calculated band mass of 0.088 free-electron masses binds it by under 0.01 eV. No negative state was found to be stable in the gap.", "Counting from the valence-band top, the study from r²SCAN's energies, in HSE06's gap of 0.80 eV on r²SCAN's structure, has (+1/0) shallow, under 0.01 eV from the conduction-band bottom by a hydrogen-like model.", "At a charge of +1, it has 4 Se at 2.44 Å, where Zn had 4 Se at 2.48 Å.", "The defect's own relaxation in HSE06 gained 0.00 eV at +1 and 0.03 eV at 0.", "At a charge of −1 the extra electrons spread widely from each of the search's usual starting structures that settled in PBEsol, whose conduction band lies too low. So three distorted starting structures were relaxed again at a k-point where that band lies 0.24 eV higher. None gave a settled structure with those electrons localised in the gap. A DX centre isn't ruled out.", "With so narrow a gap in r²SCAN the bands are far from parabolic, so the band mass is rough, and so is a shallow level's depth. Only the nearest neighbours are listed, so longer bonds may be left out."]}, "run_times": {"this_property": ["Our DFT code, r²SCAN single point (8 atoms, 75 k-points): 7 s on 4 vCPUs (AMD EPYC).", "Our DFT code, HSE06 single point with band energies, 2 runs (8 atoms, 5×5×5 k-mesh): 74 s (bands at 2 k-points) and 80 s (bands at 3 k-points) on 16 vCPUs (AMD EPYC).", "Our DFT code, HSE06 single point (8 atoms, 5×5×5 k-mesh): 39 s on 16 vCPUs (AMD EPYC).", "Our DFT code, r²SCAN single point with band energies (8 atoms, 147 k-points, bands at 4 k-points): 9 s on 4 vCPUs (AMD EPYC).", "Our DFT code, r²SCAN DFPT permittivity and Born charges with their ground state (8 atoms, 75 k-points): 11 min on 4 vCPUs (AMD EPYC).", "Our DFT code, r²SCAN DFPT Γ-point phonons with their ground state (8 atoms, 75 k-points): 12 min on 16 vCPUs (AMD EPYC).", "pydefect, finite-size charge corrections, 8 runs: 1 to 3 s each on 4 vCPUs (AMD EPYC), summing to 20 s.", "Its runs, timed or not, include those on the perfect crystal, and the semilocal search for the defect's structures."]}}